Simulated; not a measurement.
{"formula": "Ba3SbBO3", "space_group": "P6_3/mmc", "property": "vacancy", "of": {"defect": "Sb vacancy", "charge": 0}, "method": {"name": "r²SCAN+rVV10 supercell, relaxed in a fixed cell", "program": "dft", "known_error": "In 25 pure metals the vacancy's energy was 0.3 eV from the measured one on average and up to 1.1 eV off, and five vacancies other than O's in compounds with a gap were 0.2 to 1.1 eV too low; no alloy or metallic compound was checked, and of magnetic compounds only two oxides, whose O vacancies were 0.3 and 0.9 eV too high."}, "notes": ["It is in a supercell of 64 atoms that repeats every 11.1 Å.", "In the compound the chemical potential of Sb is at most its element's, and wherever it is lower, the vacancy costs less by as much.", "This functional tends to spread electrons that may really be localised, with a distortion and a deep level, and no starting structure was made to localise a single one.", "Only the neutral defect was calculated, though in a crystal with a gap a charged one may cost less.", "The values leave out spin–orbit coupling.", "The remaining notes are on the crystal's structure and ground state.", "The gap in r²SCAN+rVV10 is typically 20 to 30% too narrow, by our tests."], "values": {"formation_energy_with_its_atom_put_in_its_element_eV": 4.53, "the_same_with_no_atom_moved_eV": 4.61, "element_as": "rhombohedral Sb (space group R-3m)", "change_of_net_moment_muB": null}, "structure": {"cell": {"a": 5.571, "c": 14.535}, "sites": [["Ba", "2b", 0, 0, 0.25], ["Ba", "4f", "1/3", "2/3", 0.6094], ["Sb", "2a", 0, 0, 0], ["B", "2c", "1/3", "2/3", 0.25], ["O", "6h", 0.4774, 0.9548, 0.25]], "relaxed_in": "r²SCAN+rVV10", "starting_structure": "a calculated one, made by putting other elements into a structure from the Materials Project or the Crystallography Open Database and relaxing it with the learned potential PET-OMat"}, "ground_state": {"method": "r²SCAN+rVV10", "program": "dft", "energy_above_hull_meV_per_atom": 0, "magnetic_order": "none"}, "notes_on_the_results": {"notes": ["Relaxing moves the nearest atoms: 8 Ba by 0.03 Å outwards on average.", "It has no moment in this cell, where both spins share an odd number of electrons equally, though a lone vacancy would have at least one unpaired. The crystal's gap in r²SCAN+rVV10 is 1.89 eV, and the vacancy leaves 2.0 electrons in it, about 0.9 eV above the valence band, and 1.0 electrons in the conduction band or near it. Electrons or holes crowd the band of so small a cell, and an estimate of that, 0.05 eV, has been taken off the energy. Even so, the vacancy's energy can lie 0.5 eV from a lone one's.", "A learned potential (PET-OMat) gave DFT its first guess, and found no other low minimum by pushing the atoms around this vacancy."]}, "run_times": {"this_property": ["The learned potential PET-OMat, relaxations of a supercell with a vacancy (63 atoms, 1 defect position): 52 s on 16 vCPUs (AMD EPYC).", "r²SCAN+rVV10 relaxation in a fixed cell, 2 runs (2×2×2 k-mesh): 19 s (63 atoms, 6 steps) and 26 s (64 atoms, 5 steps) on 16 vCPUs (Intel Xeon).", "r²SCAN+rVV10 single point, 4 runs (63 atoms): from 18 s (18 k-points) to 42 s (2×2×2 k-mesh, spin-polarised) on 16 vCPUs (Intel Xeon), summing to 1.8 min.", "r²SCAN+rVV10 single point, 2 runs (16 atoms): 12 s (72 k-points) and 16 s (32 k-points) on 4 vCPUs (Intel Xeon).", "Together these used 57 vCPU-minutes.", "Its runs, timed or not, include those on the perfect crystal, but not any shared ones behind its element's energy."]}}